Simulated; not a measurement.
{"formula": "C5H8O3", "space_group": "C2/c", "property": "Bader charges", "method": {"name": "r²SCAN+rVV10, with Bader's analysis of the density", "program": "our DFT code", "known_error": "In our tests on over 100 crystals, our DFT code's and VASP's mean charges of an element differed by 0.01 e in the median, and by about 0.3 e at most, in perchlorates, where our DFT code's match a calculation with all the electrons."}, "notes": ["Sites are numbered by element in the order of the structure's list, and are given only where an element's atoms differ by 0.05 e or more.", "A Bader charge is not an oxidation state: in a salt it's usually smaller, and in an alloy it also counts how the atoms share the space.", "Our own script averages the atoms' charges, and gives any maximum of the density on a bond between two like atoms of a non-metal or metalloid to those atoms.", "The remaining notes are on the crystal's structure and ground state.", "In a crystal of molecules, the gap in r²SCAN+rVV10 was typically 35 to 45% narrower than by G₀W₀ in our tests."], "values": {"mean_charges_e": {"C": 0.63, "H": 0.05, "O": -1.18}, "charges_of_unlike_sites_e": {"C1": 2.32, "C2": 0.43, "C3": -0.02, "O1": -1.27, "O2": -1.13}, "mean_basin_volumes_Å3": {"C": 7.3, "H": 6.2, "O": 14.9}}, "structure": {"cell": {"a": 11.108, "b": 6.7, "c": 7.154, "beta": 100.94}, "sites": [["C", "4e", 0, 0.0509, 0.25], ["C", "8f", 0.0625, 0.2715, 0.8183], ["C", "8f", 0.1676, 0.351, 0.735], ["H", "8f", 0.0558, 0.3452, 0.9517], ["H", "8f", 0.155, 0.5112, 0.713], ["H", "8f", 0.1711, 0.2792, 0.599], ["H", "8f", 0.2546, 0.3282, 0.8326], ["O", "4e", 0, 0.231, 0.25], ["O", "8f", 0.0827, 0.0605, 0.8644]], "relaxed_in": "r²SCAN+rVV10", "starting_structure": "a measured one from the Crystallography Open Database"}, "ground_state": {"method": "r²SCAN+rVV10", "program": "our DFT code", "energy_above_hull_meV_per_atom": 152, "magnetic_order": "none"}, "notes_on_the_results": {"notes": ["The remaining notes are on the crystal's structure and ground state.", "Its volume ends 6% smaller than in the measured structure from which it began. The calculation leaves out thermal and zero-point expansion.", "Another structure of this formula, a measured one (COD 2238479) in space group P2_1/c, made of separate C₅H₈O₃ molecules whose atoms are bonded differently, lies 18 meV per atom below the crystal."]}, "run_times": {"this_property": ["Our DFT code, r²SCAN+rVV10 single point with Bader charges (32 atoms, 180 k-points): 14 s on 16 vCPUs (Intel Xeon)."]}}